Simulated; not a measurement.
{"formula": "BaSi4O9", "space_group": "P321", "property": "effective masses", "method": {"name": "r²SCAN without spin–orbit coupling or phonons, as the bare bands' conductivity masses, averaged over each edge's carriers at 300 K", "program": "The DFT code and BoltzTraP2 26.3.1", "known_error": "In our tests against HSE06 with spin–orbit coupling, r²SCAN's mean masses were 8% off for the electrons of 12 semiconductors and 13% off for the holes of nine, which were mostly too light."}, "notes": ["A carrier's mass is the harmonic mean over directions.", "The distance to the next band is the least at one k-point, among the states within 0.1 eV of the edge.", "The remaining notes are on the crystal's structure and ground state.", "The measured crystal that matches it was made under high pressure, and may be only metastable at normal pressure.", "A real form can lie above another if it is made at high pressure or temperature. DFT can also misrank two forms, as r²SCAN puts rutile above anatase, and hcp Co above bcc.", "The gap in r²SCAN is typically 20 to 30% too narrow, by our tests."], "structure": {"cell": {"a": 11.266, "c": 4.487}, "sites": [["Ba", "3e", 0.3343, 0, 0], ["Si", "1a", 0, 0, 0], ["Si", "2d", "1/3", "2/3", 0.9032], ["Si", "3f", 0.8188, 0, 0.5], ["Si", "6g", 0.1477, 0.6649, 0.4125], ["O", "3f", 0.5289, 0, 0.5], ["O", "6g", 0.0713, 0.1491, 0.7657], ["O", "6g", 0.1114, 0.7863, 0.33], ["O", "6g", 0.186, 0.6018, 0.1308], ["O", "6g", 0.2586, 0.7406, 0.6759]], "relaxed_in": "r²SCAN", "starting_structure": "a measured one from the Crystallography Open Database"}, "values": {"electron_mass_mₑ": 0.68, "electron_masses_by_direction_mₑ": {"in the ab plane": 0.95, "along c": 0.43}, "electron_density_of_states_mass_mₑ": 0.7, "effective_density_of_conduction_states_at_300_K_per_cm3": 1.5e+19, "conduction_bottom_at": "Γ", "distance_to_the_next_conduction_band_eV": 0.31, "hole_mass_mₑ": 2.6, "hole_masses_by_direction_mₑ": {"in the ab plane": 9.1, "along c": 1.1}, "hole_density_of_states_mass_mₑ": 3.6, "effective_density_of_valence_states_at_300_K_per_cm3": 1.7e+20, "valence_top_at": "Γ", "distance_to_the_next_valence_band_eV": 0.0}, "ground_state": {"method": "r²SCAN", "program": "dft", "energy_above_hull_meV_per_atom": 30, "magnetic_order": "none"}, "notes_on_the_results": {"notes": ["The remaining notes are on the crystal's structure and ground state.", "The crystal's relaxation began in space group P3 with 42 atoms in the primitive cell, and ended within 0.03 Å of the higher symmetry of space group P321.", "Another structure of this formula, one from the Materials Project in space group P-6c2, lies 21 meV per atom below the crystal."]}, "run_times": {"this_property": ["r²SCAN single point with band energies, 5 runs (42 atoms, 20 k-points): from 15 s (bands at 24 k-points) to 2.6 min (bands at 320 k-points) on 16 vCPUs (AMD EPYC), summing to 7.3 min.", "BoltzTraP2, band interpolation and Boltzmann transport (42 atoms, 10 bands, 254 irreducible k-points): 4 s on 4 vCPUs (Intel Xeon).", "Together these used 2.0 vCPU-hours."]}}